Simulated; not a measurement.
{"fragment": "MoH2Cp", "formula": "MoC5H7", "abbreviations": {"Cp": "cyclopentadienyl, C5H5"}, "face": "Mo(111)", "about": "Part of a network of reactions for the thermal atomic layer deposition of Mo on itself. The slab was cut from the crystal at rev-vdW-DF2's lattice (a = 3.149 Å), and is 9.7 Å thick, with its lowest 50% of atoms held. In rev-vdW-DF2 its surface energy is 8% above that of the lowest face that was tried, (110). In rev-vdW-DF2's tests of this slab with Cl, CO and an adatom, a finer k-mesh than the energies' moved an energy of adsorption by up to 0.03 eV (1.5%), a wider cell (where the site was the same) by 0.010 eV (0.6%), and more held layers by 0.06 eV (3.7%), where the percentages are of those energies' mean size.", "method": "Plane-wave PAW DFT. rev-vdW-DF2 made the structures and vibrations, from starts that learned potentials proposed, and r²SCAN+rVV10, optB88-vdW and RPBE are single points on those structures. optB88-vdW is close kin to rev-vdW-DF2, so their agreement shows little, and RPBE has no dispersion, so it binds large fragments too weakly. A star marks what is adsorbed. Each fragment is alone in its cell on a clean face, where a film that grows is crowded and rough. Energies are electronic, with no zero-point energy unless they say so. The slab is Mo84, with its lowest 42 atoms held, in a cell of 1.20 nm² by 27.5 Å, with a dipole correction. Its k-mesh is 2×2 shifted for structures and 3×3 shifted for energies, which are extrapolated from a Gaussian smearing of 0.2 eV. Each energy had a search for lower electronic states. rev-vdW-DF2's also tested for a magnet, and the other methods have spin only where it found one. Free molecules and solids were relaxed in rev-vdW-DF2 too, in cells and meshes of their own, and each method has one cutoff for them and the slab. Atoms count as bonded within 1.22 times the sum of their covalent radii plus 0.1 Å, and hollows of different stacking aren't told apart. Wavenumbers are with the slab held still, so by the reduced mass the stretch of a bond to one of its atoms is too low, by up to about half where that atom is much the lighter.", "search": "The learned potential PET-MAD relaxed 112 starts, which were made by docking it at random sites. It then tried 96 changes to the lowest. Another learned potential relaxed 144 more starts. DFT relaxed 5 of the proposed structures.", "known_errors": ["Against 9 binding energies of H, O and small molecules on Ru, Rh and Ir, derived from measurements, the mean absolute error was 0.33 eV (29% of the mean size) in rev-vdW-DF2, 0.49 (43%) in r²SCAN+rVV10, 0.33 (29%) in optB88-vdW and 0.29 (25%) in RPBE. In rev-vdW-DF2, all of them were too strong. RPBE's error is mostly that of NH₃ and two alkanes, which it binds too weakly or not at all. In rev-vdW-DF2, 7 differences between them of over 0.2 eV (0.61 on average) were 25% off, and 100% had the right sign. So rev-vdW-DF2 missed our pass mark (0.2 eV and 25%, with differences under 50% off and 85% right in sign). Trends between faces are barely tested. No measured case had a halogen, a precursor or a large ligand, or was on Mo or a compound.", "In all 26 whole reactions that were checked against tabulated enthalpies (of metal halides, carbonyls and RuO₄), all four methods put the way from the gaseous precursor to the film too far uphill, by a mean 1.6 to 1.9 eV a molecule (47% to 57% of the mean size). Their spread doesn't show this error, and how it's shared among the steps is unknown.", "A random 75 early fragments were searched again, about three times as hard and from another seed. In rev-vdW-DF2 that found a state over 0.1 eV lower (3% of a mean formation energy) in 6 of them, by at most 0.8 eV. The larger ones among them had had about 50 to 65 starts on PET-MAD, where later ones have 112."], "first_starts_that_became_something_else_on_PET-MAD": {"MoH3(cyclo[CCHCHCHCH])*": 6, "MoH3* + cyclo[CCHCHCHCH]*": 1, "MoH2(cyclo[CCHCHCHCH])* + H*": 1}, "formation_energy_eV": {"reaction": "Mo(solid) + 5 CH4(g) → MoH2(Cp)* + 6.5 H2(g)", "rev-vdW-DF2": 2.44, "r²SCAN+rVV10": 2.74, "optB88-vdW": 2.53, "RPBE": 4.04, "range": "1.60 eV, 54% of their mean size (0.30 eV without RPBE)", "signs": "agree"}, "in_rev-vdW-DF2": {"bonded": "Mo to 7 Mo; H to 2 Mo (×2)", "bonds_to_the_slab_Å": {"Mo1–Mo(s)": [2.74, 2.76, 2.77, 2.92, 3.08, 3.22, 3.22], "H12–Mo(s)": [1.99, 2.0], "H13–Mo(s)": [1.99, 2.0]}, "own_bonds_Å": {"Mo1–C2": 2.33, "Mo1–C4": 2.33, "C2–C4": 1.43, "Mo1–C6": 2.33, "C4–C6": 1.42, "Mo1–C8": 2.32, "C6–C8": 1.43, "Mo1–C10": 2.34, "C2–C10": 1.43, "C8–C10": 1.43, "Mo1–H12": 1.92, "Mo1–H13": 1.92}, "bader_charge_e": -0.62, "bader_charges_e": {"Mo1": 0.64, "C2": -0.16, "C4": -0.12, "C6": -0.11, "C8": -0.17, "C10": -0.13}, "work_function_eV": {"clean": 4.27, "with_it": 3.8}, "d_band_centre_of_the_bonded_atoms_when_clean_eV": -0.17, "largest_move_of_a_slab_atom_Å": 0.13, "wavenumbers_cm-1": "41 53 67 123 141 146 327 342 351 573 574 774 788 788 798 815 832 859 870 894 976 982 985 1008 1032 1043 1080 1083 1088 1233 1335 1339 1393 1398 3067 3100 3128 3142 3154", "poses_and_their_eV_above_it_on_the_structures_mesh": [["Mo to 7 Mo; H to 2 Mo (×2)", 0.0], ["Mo to 7 Mo; C to 1 Mo (×2); C to 2 Mo (×2); H to 1 Mo; H to 2 Mo (×2)", 0.06], ["Mo to 7 Mo; C to 1 Mo (×2); C to 2 Mo (×2); H to 1 Mo (×2); H to 2 Mo", 0.1], ["Mo to 7 Mo; C to 1 Mo (×2); C to 2 Mo (×2); H to 1 Mo; H to 2 Mo", 0.36]], "structure_Å": "Mo1 0.00 0.00 1.17; C2 -1.04 -1.00 3.00; H3 -1.47 -2.00 3.03; C4 0.29 -0.63 3.39; H5 1.08 -1.32 3.68; C6 0.40 0.78 3.33; H7 1.29 1.36 3.55; C8 -0.85 1.32 2.88; H9 -1.12 2.37 2.84; C10 -1.75 0.21 2.71; H11 -2.80 0.28 2.44; H12 1.22 -1.48 1.05; H13 1.68 0.92 1.05; Mo(s) 0.11 -0.03 -1.57; Mo(s) -2.41 0.46 -0.70; Mo(s) 1.81 1.93 -0.66; Mo(s) 0.96 -2.47 -0.66; Mo(s) -1.60 -1.97 0.05; Mo(s) -0.76 2.41 0.05; Mo(s) 2.65 -0.51 0.05"}, "run_times": ["a search for a fragment's poses with the learned potential PET-MAD (97 atoms): 898 s on 16 vCPUs (Intel Xeon).", "relaxations with a learned potential, and not DFT (97 atoms): 26 s on one shared H100.", "rev-vdW-DF2 relaxation of a slab, 6 runs (84 to 97 atoms): 71 to 1,121 s each on 16 vCPUs (AMD EPYC, Intel Xeon).", "rev-vdW-DF2 single point on a slab, with a search for lower electronic states, 4 runs (84 to 97 atoms): 73 to 595 s each on 16 vCPUs (AMD EPYC, Intel Xeon).", "r²SCAN+rVV10 single point on a slab, with a search for lower electronic states, 2 runs (84 to 97 atoms): 220 to 289 s each on 16 vCPUs (AMD EPYC).", "optB88-vdW single point on a slab, with a search for lower electronic states, 2 runs (84 to 97 atoms): 70 to 128 s each on 16 vCPUs (AMD EPYC).", "RPBE single point on a slab, with a search for lower electronic states, 2 runs (84 to 97 atoms): 80 to 99 s each on 16 vCPUs (AMD EPYC).", "rev-vdW-DF2 force constants of an adsorbate by finite differences in the DFT code, 3 runs (97 atoms): 612 to 730 s each on 16 vCPUs (AMD EPYC)."]}